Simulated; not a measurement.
{"formula": "BaPd4In2Sn", "space_group": "R-3m", "property": "electric field gradients and quadrupole couplings", "method": {"name": "r²SCAN", "program": "our DFT code", "known_error": "In our tests on 74 crystals, 83 quadrupole couplings of various elements lay typically 10% from the measured ones, and within 25% four times in five, though small ones can be far off."}, "notes": ["The gradients are for atoms at rest. Vzz is the tensor's principal value of largest size. A coupling is the size of eQVzz/h, for the isotope's tabulated quadrupole moment Q (Stone, IAEA, INDC(NDS)-0833, 2021). A site's number counts its element's sites in the structure's order.", "Spin–orbit coupling is left out, which can move the gradients at and beside In and Sn. In our tests it moved some heavy elements' by next to nothing, and Bi's in Bi₂Se₃ by over half."], "caution": "Some of these results are doubtful; see the notes after them.", "values": {"sites": {"Ba": {"Vzz_1e21_V_per_m2": -8.02, "asymmetry": 0.0, "isotope": "137Ba", "quadrupole_coupling_size_MHz": 45.8, "highest_NQR_line_MHz": 22.9}, "Pd1": {"Vzz_1e21_V_per_m2": 0.44, "asymmetry": 0.0, "isotope": "105Pd", "quadrupole_coupling_size_MHz": 7.09, "highest_NQR_line_MHz": 2.13}, "Pd2": {"Vzz_1e21_V_per_m2": 3.97, "asymmetry": 0.0, "isotope": "105Pd", "quadrupole_coupling_size_MHz": 63.3, "highest_NQR_line_MHz": 19.0}, "In": {"Vzz_1e21_V_per_m2": 10.0, "asymmetry": 0.0, "Vzz_axis": "along c (towards a neighbouring Pd)", "isotope": "115In", "quadrupole_coupling_size_MHz": 187, "highest_NQR_line_MHz": 31.2}, "Sn": {"Vzz_1e21_V_per_m2": 2.08, "asymmetry": 0.0}}}, "structure": {"cell": {"a": 4.579, "c": 29.153}, "sites": [["Ba", "3a", 0, 0, 0], ["Pd", "6c", 0, 0, 0.1387], ["Pd", "6c", 0, 0, 0.4095], ["In", "6c", 0, 0, 0.2404], ["Sn", "3b", 0, 0, 0.5]], "relaxed_in": "r²SCAN", "starting_structure": "a calculated one from the Alexandria database"}, "ground_state": {"method": "r²SCAN", "program": "our DFT code", "energy_above_hull_meV_per_atom": 117, "magnetic_order": "none"}, "notes_on_the_results": {"notes": ["By Löwdin's projections, In's p orbital along the axis of Vzz holds 0.67 electrons, and the two across it 0.72 each on average. These counts move charge from anions to cations, so they compare only between sites with like neighbours, and to about 0.03 electron. In our tests an imbalance of under 0.2 electron followed the gradient poorly.", "The gradient at Pd1 and Pd2 is what is left of large parts that cancel. In our repeats of gradients over 0.3 × 10²¹ V/m² that passed our other checks, our DFT code's and VASP's sizes differed by over a quarter at 3 of 36 sites of Pd and 12 of 55 of Pt.", "At Ba, Pd1, Pd2 and Sn, a coarser mesh of k-points may change the gradient by up to a quarter, or by 0.04 × 10²¹ V/m² where it is small."]}, "run_times": {"this_property": ["Our DFT code, r²SCAN single point with electric field gradients, 2 runs (8 atoms): 10 s (1,323 k-points) and 16 s (2,700 k-points) on 16 vCPUs (AMD EPYC).", "Our DFT code, r²SCAN single point (8 atoms, 578 k-points): 23 s on 4 vCPUs (AMD EPYC).", "Together these used 8.5 vCPU-minutes."]}}